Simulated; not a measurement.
{"title": "Al in place of In, by its depth in InSb(110)", "sort": "surface segregation", "process": "epitaxy on InSb from the vapour, or its doping, pretreatment or contamination", "equation": "Al (deep) + In (shallow) → Al (shallow) + In (deep)", "surface": "InSb(110): unreconstructed, and the face of cleavage rather than the usual one of growth. It is clean.", "series": [{"series": "surface segregation, as the crystal changes (dopant: Al; its sublattice: cation sites; face: (110); cover: none)", "what_changes": "the crystal", "here": "InSb"}, {"series": "surface segregation, as the dopant changes (its sublattice: cation sites; crystal: InSb; face: (110); cover: none)", "what_changes": "the dopant", "here": "Al"}], "method": {"slab": "The slab has 9 atomic layers, and was built at the bulk's r²SCAN+rVV10 lattice constants. Its lowest layer is held, as is the underside's ending of H. The top's reconstruction and cover were chosen, and weren't tested against others. The dopant was relaxed from the lattice's sites. No other form, such as an interstitial, was searched for. For this record DFT relaxed all but the 24 held atoms of the slab's 120 (AlIn₅₃Sb₅₄H₁₂), in a periodic cell of 13.83 by 13.04 Å at 90° (1.80 nm²) that is 32.5 Å high.", "dft": "Plane-wave PAW DFT in our DFT code, with a cutoff of 510 eV (around which the plane waves fade out), a 2×2 mesh of k-points shifted from Γ by 0.5 and 0.5 of a step, Gaussian smearing of 0.02 eV and a dipole correction. Structures were converged on r²SCAN+rVV10's own forces, to 0.03 eV/Å unless a doubt says otherwise, by our optimiser, in which a learned potential only chooses the next point. Each energy is then a single point with a search for lower electronic states, magnetic ones included. The values in HSE06-D3(BJ), rev-vdW-DF2, RPBE and ωB97M-V are such single points on r²SCAN+rVV10's structures, and not those methods' own minima or saddles. RPBE has no dispersion term, so can put a state that dispersion binds, as it does a large adsorbed molecule, far too high.", "search": "Each slab was relaxed by DFT from the built lattice, with no search for rebuilt forms, so a lower form may exist."}, "known_errors": ["This sort of step missed our check against measurements. Against 6 measured segregation enthalpies on Si(001) and Ge(001), r²SCAN+rVV10 was off by 0.29 eV on average (53% of their mean size), and too low in 4. On the same structures the error was 0.30 eV (53%) in HSE06-D3(BJ), 0.26 eV (47%) in rev-vdW-DF2, 0.28 eV (51%) in RPBE. Of 9 differences over 0.3 eV between those cases, r²SCAN+rVV10 had the right sign in 8, and was off by 0.39 eV (72%) on average. The references are all one laboratory's, from growth that may not have reached equilibrium, and no compound was checked.", "On our structures, mostly of non-metals, VASP's single points repeated 133 of r²SCAN+rVV10's barriers to 0.008 eV on average (1% of their mean size), and 159 reaction energies to 0.012 eV (1%). A finer k-mesh moved such values by under 0.01 eV on average (under 1%), and by 0.17 eV at most.", "Segregation energies can depend more on the k-mesh than that average, where the dopant gives a carrier. A dopant can also give its carrier to the surface's own states, and its energy then needn't have levelled off by the deep reference's layer.", "Energies are electronic ones, extrapolated to no smearing, with no zero-point, thermal or entropy terms and no spin–orbit coupling. They hold for this slab and coverage, and the slab's size wasn't varied for this case."], "values": [{"quantity": "segregation energy to the top atomic layer", "definition": "The neutral slab's energy with the Al atom there, less that with it in the sixth atomic layer, so it's negative where the shallower site is favoured. There is one Al atom to 180 Å² of the face, so neither state is the dilute bulk's.", "eV": {"r²SCAN+rVV10": 0.25, "HSE06-D3(BJ)": 0.25, "rev-vdW-DF2": 0.27, "RPBE": 0.3, "ωB97M-V": 0.23}, "agreement": "The slab's 4 methods with dispersion agree on the sign, and span 0.04 eV, or 16% of r²SCAN+rVV10's value. RPBE, without dispersion, has the same sign as r²SCAN+rVV10."}, {"quantity": "segregation energy to the second atomic layer", "definition": "As for the value before, at this site.", "eV": {"r²SCAN+rVV10": 0.0, "HSE06-D3(BJ)": -0.03, "rev-vdW-DF2": 0.02, "RPBE": 0.02, "ωB97M-V": -0.02}, "agreement": "The slab's 4 methods with dispersion lie on both sides of zero, and span 0.05 eV."}, {"quantity": "segregation energy to the third atomic layer", "definition": "As for the value before, at this site.", "eV": {"r²SCAN+rVV10": -0.01, "HSE06-D3(BJ)": -0.01, "rev-vdW-DF2": -0.01, "RPBE": -0.02, "ωB97M-V": -0.01}, "agreement": "The slab's 4 methods with dispersion agree on the sign, and span 0.00 eV."}, {"quantity": "segregation energy to the fourth atomic layer", "definition": "As for the value before, at this site.", "eV": {"r²SCAN+rVV10": 0.0, "HSE06-D3(BJ)": 0.0, "rev-vdW-DF2": 0.0, "RPBE": 0.01, "ωB97M-V": 0.0}, "agreement": "The slab's 4 methods with dispersion span 0.00 eV."}], "states": {"about": "All of these are r²SCAN+rVV10's, unless a key names another method. An atom's number is its place in the cell, and a bonded neighbour is any atom within about 1.3 times the sum of the covalent radii, which at a saddle can be a mere contact. A slab's gap and edges are those of the whole thin slab at its k-points, surface states and underside included, so they aren't the material's own. Those points omit Γ, so they can overstate even the slab's gap, and serve only to compare states. The dipole is the whole cell's, and is positive where its positive end is on top.", "each": [{"state": "Al in the top atomic layer", "formula": "AlIn₅₃Sb₅₄H₁₂", "forms_relaxed_by_dft": 1, "bonded_neighbours_Å": {"Al8": "Sb20 2.64, Sb5 2.66, Sb4 2.66"}, "bader_charges_e": {"Al8": 1.6}, "gap_eV": {"r²SCAN+rVV10": 1.26, "HSE06-D3(BJ)": 1.56}, "band_edges_from_the_vacuum_eV": {"r²SCAN+rVV10": {"highest_filled": -4.93, "lowest_empty": -3.67}, "HSE06-D3(BJ)": {"highest_filled": -5.04, "lowest_empty": -3.48}}, "dipole_e_Å": 0.22, "positions_Å": "Sb4 2.45 4.67 26.08; Sb5 6.78 4.67 26.08; Al8 4.61 5.95 25.21; Sb20 4.61 8.01 23.56"}, {"state": "Al in the second atomic layer", "formula": "AlIn₅₃Sb₅₄H₁₂", "forms_relaxed_by_dft": 1, "bonded_neighbours_Å": {"Al16": "Sb4 2.68, Sb14 2.70, Sb13 2.70, Sb28 2.71"}, "bader_charges_e": {"Al16": 1.76}, "gap_eV": {"r²SCAN+rVV10": 1.29, "HSE06-D3(BJ)": 1.59}, "band_edges_from_the_vacuum_eV": {"r²SCAN+rVV10": {"highest_filled": -4.92, "lowest_empty": -3.63}, "HSE06-D3(BJ)": {"highest_filled": -5.03, "lowest_empty": -3.44}}, "dipole_e_Å": 0.23, "positions_Å": "Sb4 2.31 4.42 25.94; Sb13 0.09 1.62 23.47; Sb14 4.51 1.62 23.47; Al16 2.30 3.17 23.57; Sb28 2.30 4.70 21.34"}, {"state": "Al in the third atomic layer", "formula": "AlIn₅₃Sb₅₄H₁₂", "forms_relaxed_by_dft": 1, "bonded_neighbours_Å": {"Al32": "Sb44 2.68, Sb20 2.69, Sb29 2.70, Sb28 2.70"}, "bader_charges_e": {"Al32": 1.78}, "gap_eV": {"r²SCAN+rVV10": 1.28, "HSE06-D3(BJ)": 1.58}, "band_edges_from_the_vacuum_eV": {"r²SCAN+rVV10": {"highest_filled": -4.92, "lowest_empty": -3.64}, "HSE06-D3(BJ)": {"highest_filled": -5.03, "lowest_empty": -3.45}}, "dipole_e_Å": 0.24, "positions_Å": "Sb20 4.61 7.99 23.35; Sb28 2.41 4.85 21.26; Sb29 6.82 4.85 21.26; Al32 4.61 6.41 21.18; Sb44 4.61 7.97 19.00"}, {"state": "Al in the fourth atomic layer", "formula": "AlIn₅₃Sb₅₄H₁₂", "forms_relaxed_by_dft": 1, "bonded_neighbours_Å": {"Al40": "Sb28 2.69, Sb37 2.69, Sb38 2.69, Sb52 2.70"}, "bader_charges_e": {"Al40": 1.79}, "gap_eV": {"r²SCAN+rVV10": 1.29, "HSE06-D3(BJ)": 1.6}, "band_edges_from_the_vacuum_eV": {"r²SCAN+rVV10": {"highest_filled": -4.92, "lowest_empty": -3.63}, "HSE06-D3(BJ)": {"highest_filled": -5.03, "lowest_empty": -3.44}}, "dipole_e_Å": 0.24, "positions_Å": "Sb28 2.30 4.68 21.15; Sb37 0.10 1.60 18.90; Sb38 4.51 1.60 18.90; Al40 2.31 3.15 18.93; Sb52 2.31 4.70 16.72"}, {"state": "Al in the sixth atomic layer", "formula": "AlIn₅₃Sb₅₄H₁₂", "forms_relaxed_by_dft": 1, "bonded_neighbours_Å": {"Al64": "Sb61 2.69, Sb62 2.70, Sb52 2.70, Sb76 2.70"}, "bader_charges_e": {"Al64": 1.79}, "gap_eV": {"r²SCAN+rVV10": 1.3, "HSE06-D3(BJ)": 1.6}, "band_edges_from_the_vacuum_eV": {"r²SCAN+rVV10": {"highest_filled": -4.92, "lowest_empty": -3.62}, "HSE06-D3(BJ)": {"highest_filled": -5.03, "lowest_empty": -3.43}}, "dipole_e_Å": 0.24, "positions_Å": "Sb52 2.31 4.70 16.50; Sb61 0.10 1.60 14.32; Sb62 4.51 1.60 14.32; Al64 2.31 3.15 14.29; Sb76 2.31 4.70 12.08"}]}, "run_times": ["r²SCAN+rVV10 relaxation in our DFT code, with the learned potential PET-MAD choosing the steps, 5 runs (120 atoms): 199 to 664 s each on 16 vCPUs (AMD EPYC, Intel Xeon).", "r²SCAN+rVV10 single point in our DFT code, with a search for lower electronic states, 5 runs (120 atoms): 312 to 604 s each on 16 vCPUs (AMD EPYC, AMD EPYC 9755, Intel Xeon).", "rev-vdW-DF2 single point in our DFT code, with a search for lower electronic states, 5 runs (120 atoms): 207 to 373 s each on 16 vCPUs (AMD EPYC, AMD EPYC 9755, Intel Xeon).", "RPBE single point in our DFT code, with a search for lower electronic states, 5 runs (120 atoms): 162 to 310 s each on 16 vCPUs (AMD EPYC, Intel Xeon, Intel Xeon 6975P-C).", "HSE06-D3(BJ) single point in our DFT code, with a search for lower electronic states, 4 runs (120 atoms): 44 to 48 s each on one H100.", "ωB97M-V single point in our DFT code, with a search for lower electronic states, 4 runs (120 atoms): 151 to 155 s each on one H100.", "ωB97M-V single point in our DFT code, with a search for lower electronic states (120 atoms): 4,807 s on 32 vCPUs (AMD EPYC).", "HSE06-D3(BJ) single point in our DFT code, with a search for lower electronic states (120 atoms): 2,891 s on 32 vCPUs (Intel Xeon)."]}